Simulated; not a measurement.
{"formula": "Sr2Pd4Zn3In", "space_group": "P-4m2", "property": "Bader charges", "method": {"name": "r²SCAN, with Bader's analysis of the density", "program": "our DFT code", "known_error": "In our tests on over 100 crystals, our DFT code's and VASP's mean charges of an element differed by 0.01 e in the median, and by about 0.3 e at most, in perchlorates, where our DFT code's match a calculation with all the electrons."}, "notes": ["Sites are numbered by element in the order of the structure's list, and are given only where an element's atoms differ by 0.05 e or more.", "A Bader charge is not an oxidation state: in a salt it's usually smaller, and in an alloy it also counts how the atoms share the space.", "Our own script averages the atoms' charges, and gives any maximum of the density on a bond between two like atoms of a non-metal or metalloid to those atoms.", "Electrons between the atoms, as in an electride, count as an atom's unless the density has a maximum there."], "values": {"mean_charges_e": {"Sr": 1.41, "Pd": -0.86, "Zn": 0.11, "In": 0.29}, "charges_of_unlike_sites_e": {"Pd1": -0.67, "Pd2": -0.67, "Pd3": -1.05, "Zn1": 0.14, "Zn2": 0.09}, "mean_basin_volumes_Å3": {"Sr": 18.8, "Pd": 24.0, "Zn": 16.5, "In": 21.4}}, "structure": {"cell": {"a": 4.353, "c": 10.79}, "sites": [["Sr", "2g", 0, 0.5, 0.2364], ["Pd", "1a", 0, 0, 0], ["Pd", "1b", 0.5, 0.5, 0], ["Pd", "2g", 0, 0.5, 0.6428], ["Zn", "1c", 0.5, 0.5, 0.5], ["Zn", "2g", 0, 0.5, 0.8778], ["In", "1d", 0, 0, 0.5]], "relaxed_in": "r²SCAN", "starting_structure": "a calculated one from the Alexandria database"}, "ground_state": {"method": "r²SCAN", "program": "our DFT code", "energy_above_hull_meV_per_atom": 44, "magnetic_order": "none"}, "run_times": {"this_property": ["Our DFT code, r²SCAN single point with Bader charges (10 atoms, 432 k-points): 55 s on 4 vCPUs (Intel Xeon)."]}}